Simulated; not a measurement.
{"material": "amorphous Nb₄₀Hf₃₀La₂₀Ti₁₀ oxide", "nominal_atomic_percent": {"Hf": 9.68, "La": 6.45, "Nb": 12.9, "O": 67.74, "Ti": 3.23}, "how_its_cells_were_made": "The learned potential PET-MAD-S 1.6 cooled 6 melts of about 101 atoms (starting temperature 4000 to 4500 K) at 88 to 98 K/ps, with its pressure corrected to DFT's, to 45% of their starting temperature, and then to 300 K in a few ps. VASP, in r²SCAN+rVV10 without spin, then relaxed each glass's atoms and volume at 0 K. Springs kept the hot anions from pairing. So fast a quench leaves more disorder than a real glass has, and the composition may really crystallise or unmix.", "cell": "Number 6 of 6. One cell's values scatter about the glass's.", "atoms_in_the_cell": {"Hf": 10, "La": 7, "Nb": 13, "O": 69, "Ti": 3}, "structure": {"method": "A learned potential's quench, last relaxed in r²SCAN+rVV10 by our DFT code.", "cubic_cell_side_angstrom": 11.093, "positions_angstrom": {"Hf": [[2.2, 7.99, 3.24], [1.88, 0.51, 4.68], [7.19, 8.06, 5.73], [9.39, 2.98, 8.96], [1.47, 2.97, 10.01], [5.25, 5.12, 5.96], [9.51, 5.39, 11.08], [10.91, 0.27, 8.17], [6.6, 4.96, 8.87], [7.29, 7.86, 0.18]], "La": [[1.58, 4.38, 4.39], [0.44, 8.13, 6.18], [7.13, 0.07, 8.48], [6.18, 5.6, 2.62], [4.52, 7.75, 8.9], [10.3, 9.02, 2.74], [0.77, 8.69, 10.29]], "Nb": [[7.13, 9.69, 2.95], [3.2, 3.22, 7.3], [4.52, 9.08, 1.39], [9.01, 5.02, 5.65], [6.77, 2.41, 0.48], [3.44, 2.86, 1.82], [3.74, 0.52, 10.15], [6.82, 2.49, 6.12], [9.52, 0.53, 5.02], [9.11, 3.46, 2.97], [2.03, 6.17, 0.81], [8.8, 8.07, 8.49], [9.72, 1.0, 0.47]], "O": [[1.07, 10.87, 6.59], [8.05, 4.93, 3.98], [3.3, 4.67, 5.92], [10.7, 6.88, 8.28], [7.5, 6.96, 7.75], [4.01, 4.39, 2.63], [2.38, 2.21, 6.02], [2.02, 4.36, 8.39], [10.05, 4.43, 1.77], [10.32, 4.1, 4.46], [2.31, 8.63, 7.87], [9.9, 4.19, 7.24], [1.62, 10.87, 9.19], [7.29, 4.64, 6.6], [9.36, 0.86, 9.5], [3.87, 9.24, 3.28], [5.27, 8.47, 6.7], [0.77, 5.64, 6.26], [8.15, 8.29, 3.91], [2.61, 7.09, 10.33], [6.07, 9.42, 4.59], [6.1, 3.67, 10.37], [3.59, 7.31, 1.65], [9.17, 7.38, 10.34], [5.73, 3.45, 4.88], [8.12, 9.3, 7.03], [8.36, 2.39, 4.96], [3.03, 1.99, 8.83], [5.01, 5.76, 7.83], [7.61, 2.52, 8.03], [6.22, 6.46, 10.11], [1.41, 10.0, 3.7], [9.16, 6.81, 5.82], [5.09, 3.23, 7.36], [3.31, 10.18, 0.26], [9.61, 1.75, 2.3], [8.69, 3.0, 10.93], [1.84, 5.92, 2.73], [2.9, 7.79, 5.18], [10.37, 9.41, 8.46], [9.37, 0.72, 6.89], [5.67, 10.49, 1.99], [10.92, 4.33, 9.75], [7.33, 3.38, 2.07], [6.11, 7.94, 2.01], [7.71, 0.77, 0.46], [10.12, 9.9, 5.05], [5.48, 1.06, 10.29], [1.2, 8.29, 1.46], [8.52, 4.91, 9.34], [2.5, 2.02, 3.22], [4.25, 10.53, 8.59], [7.95, 6.1, 1.09], [7.66, 9.13, 9.58], [5.92, 6.57, 4.82], [2.78, 1.81, 0.18], [5.45, 8.82, 10.82], [0.35, 7.55, 4.03], [8.25, 9.22, 1.43], [0.24, 2.21, 8.47], [6.35, 0.77, 6.35], [10.54, 10.45, 0.59], [8.23, 11.05, 3.64], [0.13, 2.02, 0.04], [2.35, 4.25, 0.47], [5.11, 2.14, 1.57], [3.42, 10.59, 5.8], [0.25, 6.3, 0.28], [0.04, 1.34, 4.56]], "Ti": [[4.28, 9.04, 5.23], [0.26, 5.23, 7.92], [2.63, 10.33, 7.62]]}}, "density": {"method": "The volume that VASP's r²SCAN+rVV10 gave after the learned potential's quench.", "known_error": "It was 4% from the measured density (root mean square) in 45 oxide glasses and dense films.", "g_per_cm3": 6.34}, "thermal_conductivity": {"method": "Calculated by the harmonic theory of Allen and Feldman, in r²SCAN+rVV10 without spin, by our plane-wave PAW DFT code. That relaxed the cell's atoms again at its volume, to 0.003 eV/Å, and found its force constants by perturbation theory, at 500 eV and Γ. They were interpolated to 4×4×4 wavevectors, with the long-ranged forces of the Born charges. A mode's diffusivity sums its couplings to the others by the heat flux, and we gave that sum's delta function a Gaussian's standard deviation of 1.1 meV, which is four spacings of the lower half of the modes. The modes have Bose–Einstein statistics, and the structure is frozen at every temperature. Anharmonicity, the long free paths of sound waves, any electrons' heat and a film's interfaces are left out.", "known_error": "It usually reads low, and it failed its check on films. For about 55 bulk oxide glasses at room temperature, it gave a median 0.8 of the measured value, and 0.65 to 1.1 for eight in ten. About a quarter of those were measured as diffusivities, which we multiplied by our own heat capacities. For 19 oxide and nitride films the median was 0.8 too, but that range was 0.5 to 1.6, and it predicted the changes between one laboratory's films no better than assuming none. In–Zn and In–Ga–Zn oxides read 0.45 to 0.75, and no oxide of Hf or Zr could be checked. Other temperatures are nearly unchecked, and the cold values can be much lower still, as Si₃N₄'s was at 100 K.", "at_300_k_w_per_m_k": 0.735, "along_x_y_and_z_at_300_k_w_per_m_k": [0.749, 0.658, 0.797], "by_temperature_w_per_m_k": {"100 K": 0.363, "150 K": 0.502, "200 K": 0.605, "250 K": 0.68, "300 K": 0.735, "400 K": 0.804, "500 K": 0.843, "600 K": 0.867}}, "dielectric_response": {"method": "Perturbation theory in r²SCAN+rVV10 by our DFT code, on a shifted 2×2×2 mesh, with the ions' part from the harmonic modes at Γ. One soft mode can dominate that part in a cell.", "known_error": "These weren't themselves checked against measurements. In 356 oxide cells both constants were a median 2% above those of a method in VASP, whose static constant erred by about 25% against measured oxides. That one was 1.6 to 1.8 times too high for five of nine films with much La or Zr, and only 0.4 to 0.6 of the four highest measured constants, those of Nb₂O₅, SrTa₂O₆, LaLuO₃ and a bismuth borate.", "electronic_dielectric_constant": 4.57, "static_dielectric_constant": 21.5, "mean_born_charges_e": {"Hf": 5.12, "La": 4.46, "Nb": 5.93, "O": -2.51, "Ti": 4.52}}, "run_times": ["r²SCAN+rVV10 relaxation, perturbation theory with a field and Allen–Feldman sums in our DFT code (102 atoms): 699 s on 16 vCPUs (AMD EPYC)."]}